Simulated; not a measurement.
{"series": "Binding of L, with a charge of −1, to give Mo(III) with 2 × L, at a net charge of +1", "what_changes": "the ligand L", "about": "These values are gathered from the members' own records, and the series may have further members that aren't given here. A pair of members is compared in the methods that have both. The methods disagree on it if two put it in opposite orders, each by more than any stated margin, and it's otherwise too close to tell if one is within that margin. Signs are counted likewise. A percentage is null where the mean size is within the margin. Agreement between methods doesn't show that they're right.", "quantities": [{"quantity": "log₁₀ K of binding, with 12 outer waters", "methods_and_checks": ["Single points in def2-TZVPD and SMD water, with any CCSD(T) in a local approximation (DLPNO) and near its basis limit, on B3LYP-D4's structures and vibrations of the lowest forms that a learned potential proposed, at 25 °C. Any CCSD(T) has ωB97M-V's outer waters. All methods share their arrangements, which scatter by about 6 kJ/mol a solute, so small differences between members may be chance. Against 553 binding constants that were measured, or follow from measured constants, ωB97M-V's values with 12 outer waters were 2.5 powers of ten off on average (50% of their mean size), with a mean error of +1.8. The other methods' average misses were: PBE0-D3(BJ) 3.3, r²SCAN-D4 2.9, CCSD(T) 2.5 (on 131). Between like-charged cases that differ only in the ion or the ligand, the 2741 changes were off by 67% of their measured mean size, and 92% of the 1754 of a power of ten or more had the right sign. Within one oxidation state, the 2708 changes were off by 67% of their measured mean size, and 92% of the 1736 of a power of ten or more had the right sign. The check of ωB97M-V, whose marks were 2 powers of ten, 50% and 85%, was missed."], "members": [{"member": "chloride, as Cl⁻", "note": "[MoCl(H₂O)₅]²⁺ + Cl⁻ ⇌ [MoCl₂(H₂O)₄]⁺ + H₂O.", "ωB97M-V": 0.4, "PBE0-D3(BJ)": 1.1, "r²SCAN-D4": 0.6}, {"member": "fluoride, as F⁻", "note": "[MoF(H₂O)₅]²⁺ + F⁻ ⇌ [MoF₂(H₂O)₄]⁺ + H₂O.", "ωB97M-V": 3.4, "PBE0-D3(BJ)": 2.7, "r²SCAN-D4": 2.7}], "agreement": {"margin": 0.5, "all methods": {"on_each_member's_sign": {"agree": 1, "disagree": 0, "too_close_to_tell": 1}, "on_each_pair's_order": {"agree": 1, "disagree": 0}}, "PBE0-D3(BJ) against ωB97M-V": {"on_each_member's_sign": {"agree": 1, "disagree": 0, "too_close_to_tell": 1}, "on_each_pair's_order": {"agree": 1, "disagree": 0}, "mean_difference": 0.0, "mean_absolute_difference_as_percent_of_the_mean_size": 36.8, "mean_absolute_difference_in_changes_between_members_as_percent_of_their_mean_size": 46.7}, "r²SCAN-D4 against ωB97M-V": {"on_each_member's_sign": {"agree": 1, "disagree": 0, "too_close_to_tell": 1}, "on_each_pair's_order": {"agree": 1, "disagree": 0}, "mean_difference": -0.25, "mean_absolute_difference_as_percent_of_the_mean_size": 23.7, "mean_absolute_difference_in_changes_between_members_as_percent_of_their_mean_size": 30.0}}}, {"quantity": "log₁₀ K of binding, with no outer waters", "methods_and_checks": ["Single points in def2-TZVPD and SMD water, with any CCSD(T) in a local approximation (DLPNO) and near its basis limit, on B3LYP-D4's structures and vibrations of the lowest forms that a learned potential proposed, at 25 °C. Each species' form was chosen by ωB97M-V, allowing for outer waters, and so needn't be its lowest without them, or in another method. Against 553 binding constants that were measured, or follow from measured constants, ωB97M-V's values with no outer waters were 9.3 powers of ten off on average (185% of their mean size), with a mean error of +9.3. The other methods' average misses were: PBE0-D3(BJ) 10.0, r²SCAN-D4 10.1, LC-ωPBE-D3(BJ) 10.4, CCSD(T) 9.1 (on 188). Between like-charged cases that differ only in the ion or the ligand, the 2741 changes were off by 121% of their measured mean size, and 93% of the 1754 of a power of ten or more had the right sign. Within one oxidation state, the 2708 changes were off by 120% of their measured mean size, and 93% of the 1736 of a power of ten or more had the right sign. The check of ωB97M-V, whose marks were 2 powers of ten, 50% and 85%, was missed."], "members": [{"member": "chloride, as Cl⁻", "note": "[MoCl(H₂O)₅]²⁺ + Cl⁻ ⇌ [MoCl₂(H₂O)₄]⁺ + H₂O.", "ωB97M-V": 11.3, "PBE0-D3(BJ)": 12.1, "r²SCAN-D4": 12.2, "LC-ωPBE-D3(BJ)": 11.6}, {"member": "fluoride, as F⁻", "note": "[MoF(H₂O)₅]²⁺ + F⁻ ⇌ [MoF₂(H₂O)₄]⁺ + H₂O.", "ωB97M-V": 19.2, "PBE0-D3(BJ)": 19.1, "r²SCAN-D4": 20.6, "LC-ωPBE-D3(BJ)": 18.2}], "agreement": {"margin": 0.5, "all methods": {"on_each_member's_sign": {"agree": 2, "disagree": 0}, "on_each_pair's_order": {"agree": 1, "disagree": 0}}, "PBE0-D3(BJ) against ωB97M-V": {"on_each_member's_sign": {"agree": 2, "disagree": 0}, "on_each_pair's_order": {"agree": 1, "disagree": 0}, "mean_difference": 0.35, "mean_absolute_difference_as_percent_of_the_mean_size": 3.0, "mean_absolute_difference_in_changes_between_members_as_percent_of_their_mean_size": 11.4}, "r²SCAN-D4 against ωB97M-V": {"on_each_member's_sign": {"agree": 2, "disagree": 0}, "on_each_pair's_order": {"agree": 1, "disagree": 0}, "mean_difference": 1.15, "mean_absolute_difference_as_percent_of_the_mean_size": 7.5, "mean_absolute_difference_in_changes_between_members_as_percent_of_their_mean_size": 6.3}, "LC-ωPBE-D3(BJ) against ωB97M-V": {"on_each_member's_sign": {"agree": 2, "disagree": 0}, "on_each_pair's_order": {"agree": 1, "disagree": 0}, "mean_difference": -0.35, "mean_absolute_difference_as_percent_of_the_mean_size": 4.3, "mean_absolute_difference_in_changes_between_members_as_percent_of_their_mean_size": 16.5}}}, {"quantity": "the product's shortest bond from the centre to that ligand, in Å", "methods_and_checks": ["B3LYP-D4 in C-PCM water, with no outer waters. Each species' form was chosen by ωB97M-V, allowing for outer waters, and so needn't be its lowest without them, or in another method."], "members": [{"member": "chloride, as Cl⁻", "note": "In [MoCl₂(H₂O)₄]⁺.", "B3LYP-D4": 2.419}, {"member": "fluoride, as F⁻", "note": "In [MoF₂(H₂O)₄]⁺.", "B3LYP-D4": 1.987}]}]}